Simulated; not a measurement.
{"material": "amorphous Ga₂O₃", "defect": "interstitial Cu", "method": "These results are calculated by density functional theory, in the hybrid HSE06 unless a key names another functional. The film is modelled by 6 periodic cells, with no surface, which were chosen from 8 for a low energy and a wide gap. First the learned potential PET-MAD-S 1.6 quenched them from the melt at about 50 K/ps, with springs to keep hot anions from pairing. r²SCAN then aged each by keeping whichever of over 100 local disturbances lowered it, and r²SCAN+rVV10 relaxed it to zero stress. Plain r²SCAN then relaxed its atoms once more. Each site is a random hollow of a cell. The film only relaxes about the defect, and isn't melted or annealed with it, so an impurity that was there during growth may be bonded otherwise. The search can move the defect by a bond or more, and to another place at each charge. Our plane-wave PAW DFT code relaxed each charge at fixed volume and spin, first in r²SCAN (500 eV) from distorted starts and from the neighbouring charges' structures, and then in HSE06 (450 eV) from the best of those, at the k-point (¼, ¼, ¼), with Γ too for the band edges. Spin–orbit coupling and zero-point motion are left out. Charged cells have Kumagai and Oba's correction, and vertical levels that of Gake et al., both in our own code, with the film's dielectric constants from perturbation theory in r²SCAN, at Γ in one to three of its cells.", "known_error": "In our tests, mostly on vacancies, H and main-group guests in oxides and nitrides, a site's thermodynamic level in HSE06 moved by 0.05 eV in VASP at the same structures (root mean square), by 0.2 in a cell four times as large, and by 0.2 with 60% more starts, which moved a mean of six sites by 0.1. Most hardly moved, and a few by 1 eV or more. Those starts moved HSE06's vertical levels by 0.4 eV, and formation energies in both HSE06 and r²SCAN by 0.2, apart from two sites in Si₃N₄. Where we compared them, HSE06's gaps of such cells lay from about 1.5 eV under measured ones (SiO₂ and AlN) to about 1 over (Nb₂O₅), so whether a level near an edge is in a real film's gap isn't settled.", "check_against_measurements": "In HSE06, eleven vertical levels in amorphous oxides were 0.9 eV from measured absorption, photoemission and detrapping energies (root mean square), which misses our bar of 0.6, though an absorption also has the attraction that these leave out. The error in a change was 1.2 eV, against 2.1 for predicting none. HSE06's thermodynamic levels in two silicate glasses failed against redox potentials in melts: under 80% of pairs were in order, and changes were worse than predicting none. A melt compensates each charge and these cells don't, and the errors follow the defect's charge, by about 1 eV for each unit.", "definitions": "A level is the Fermi level at which two relaxed charges are equal in energy, whatever barrier lies between them. A vertical level keeps the atoms of its first charge, and has no attraction between electron and hole. Each method's edges are its own highest filled and lowest empty levels of the same cell with nothing added. They can be tail states, and they and the film's own traps can lie on the miscoordinated atoms that a fast quench leaves. U is the level at which a charge gains an electron less that at which it loses one. It is given only at sites where every carrier is on or beside the defect, and the spin on the Cu changes in both steps with no bond between anions made or broken, so its mean needn't be the difference of the mean levels. A carrier counts as spread if under about half of it lies in a sphere of 15 atoms' volume. So small a cell can't hold a shallow, hydrogen-like state. A state with no unpaired electron is spin-restricted. Each method has its own state of each charge, which is the lowest that it found, except that one with a spread carrier has to be 0.7 eV lower to count, and one with a carrier trapped elsewhere 0.5 eV. Charges that weren't tried can be lower, as the film itself can trap further carriers. A bond is any contact within 0.45 Å of the covalent radii's sum that no third atom bridges at over 80°. Formation energies have the Fermi level at the method's own valence edge, and exchange atoms with fcc Cu. They leave out what the glass itself gained, where undoing the defect shows a gain. If the Cu held all the change, its formal valence would be the charge. An atom's spin or share is that in its Voronoi cell.", "charges_tried": ["+3", "+2", "+1", "0", "−1"], "site": "2 of 6", "place_angstrom": [9.07, 8.87, 3.04], "the_host_cells_atoms_by_number_of_bonds_in_r2scan": {"Ga": {"4": 19, "5": 19, "6": 4}, "O": {"2": 2, "3": 53, "4": 8}}, "structure_before_relaxing_made_from_the_r2scan_host": {"lattice_angstrom": [[10.772, 0.074, 0.26], [0.074, 10.744, 0.221], [0.26, 0.223, 10.659]], "positions_angstrom": {"Ga1": [8.66, 9.15, 8.93], "Ga2": [5.09, 0.14, 0.2], "Ga3": [2.61, 4.61, 4.23], "Ga4": [6.27, 3.37, 10.54], "Ga5": [1.39, 2.46, 10.1], "Ga6": [2.58, 6.67, 6.36], "Ga7": [7.23, 2.0, 4.93], "Ga8": [5.84, 1.56, 8.2], "Ga9": [10.03, 5.46, 1.34], "Ga10": [8.7, 2.37, 1.81], "Ga11": [0.92, 3.1, 2.36], "Ga12": [4.63, 1.23, 5.63], "Ga13": [4.9, 5.85, 9.79], "Ga14": [5.24, 5.26, 2.27], "Ga15": [0.95, 8.96, 5.02], "Ga16": [7.4, 4.46, 7.57], "Ga17": [3.65, 9.39, 5.98], "Ga18": [5.76, 6.94, 7.0], "Ga19": [5.61, 9.08, 8.8], "Ga20": [10.11, 10.98, 7.26], "Ga21": [9.74, 5.95, 9.29], "Ga22": [10.93, 10.79, 10.36], "Ga23": [0.41, 8.39, 1.91], "Ga24": [4.31, 2.28, 2.69], "Ga25": [1.49, 1.57, 4.85], "Ga26": [3.27, 7.55, 3.47], "Ga27": [2.95, 7.79, 0.25], "Ga28": [2.09, 5.26, 9.38], "Ga29": [6.81, 7.63, 3.38], "Ga30": [5.12, 10.07, 3.13], "Ga31": [4.14, 4.08, 7.22], "Ga32": [7.16, 9.95, 5.97], "Ga33": [2.99, 10.2, 9.19], "Ga34": [10.86, 6.23, 4.3], "Ga35": [8.72, 1.88, 9.46], "Ga36": [8.7, 7.21, 5.88], "Ga37": [10.79, 3.38, 7.6], "Ga38": [7.86, 4.56, 4.27], "Ga39": [0.92, 8.17, 8.23], "Ga40": [8.25, 9.91, 1.34], "Ga41": [9.87, 0.3, 3.76], "Ga42": [7.17, 7.0, 0.48], "O43": [4.91, 7.31, 8.68], "O44": [9.12, 5.75, 4.71], "O45": [6.49, 4.9, 9.56], "O46": [9.9, 7.72, 8.8], "O47": [0.0, 9.32, 3.41], "O48": [5.4, 2.18, 4.23], "O49": [10.19, 9.26, 0.9], "O50": [7.25, 8.33, 9.73], "O51": [1.88, 8.6, 6.65], "O52": [7.67, 6.41, 7.15], "O53": [7.63, 8.35, 4.84], "O54": [10.49, 6.78, 2.52], "O55": [9.76, 1.83, 7.86], "O56": [1.87, 6.68, 4.57], "O57": [4.22, 7.48, 5.95], "O58": [7.63, 2.39, 0.34], "O59": [6.4, 0.94, 6.41], "O60": [3.78, 5.7, 3.22], "O61": [2.92, 0.62, 5.48], "O62": [0.81, 2.96, 5.79], "O63": [2.79, 2.83, 3.59], "O64": [4.08, 10.0, 7.77], "O65": [4.41, 2.29, 7.21], "O66": [3.24, 6.23, 10.67], "O67": [2.99, 4.82, 6.01], "O68": [8.68, 9.83, 7.24], "O69": [0.93, 4.59, 3.46], "O70": [6.25, 10.74, 9.34], "O71": [5.49, 6.38, 0.83], "O72": [2.75, 9.14, 4.31], "O73": [7.65, 3.6, 5.84], "O74": [6.44, 10.37, 1.71], "O75": [6.34, 8.75, 7.12], "O76": [7.81, 8.09, 1.88], "O77": [0.24, 10.02, 8.37], "O78": [5.3, 10.18, 4.97], "O79": [8.8, 10.69, 10.13], "O80": [8.27, 0.46, 4.75], "O81": [1.9, 0.68, 9.81], "O82": [10.39, 1.86, 10.51], "O83": [0.31, 10.75, 5.48], "O84": [5.05, 8.21, 3.03], "O85": [5.1, 2.04, 10.06], "O86": [1.62, 6.39, 7.92], "O87": [5.66, 5.04, 6.9], "O88": [9.98, 3.72, 1.88], "O89": [4.32, 9.54, 10.5], "O90": [10.46, 7.62, 5.7], "O91": [0.43, 1.56, 3.26], "O92": [6.69, 5.75, 3.37], "O93": [9.4, 4.57, 8.15], "O94": [3.77, 4.57, 8.93], "O95": [4.09, 0.6, 1.95], "O96": [7.28, 2.7, 8.48], "O97": [0.46, 5.71, 10.17], "O98": [2.0, 8.68, 9.66], "O99": [8.96, 0.56, 2.13], "O100": [8.76, 5.98, 10.94], "O101": [7.85, 2.97, 3.35], "O102": [5.19, 3.55, 1.62], "O103": [2.24, 8.05, 1.91], "O104": [1.3, 3.58, 8.66], "O105": [1.89, 3.05, 0.83], "Cu106": [9.07, 8.87, 3.04]}}, "gap_in_hse06_ev": 3.72, "gap_in_r2scan_ev": 2.51, "levels": [{"charges": "+3/+2", "above_valence_edge_in_hse06_ev": -0.5, "below_conduction_edge_in_hse06_ev": 4.22, "above_valence_edge_in_r2scan_ev": -0.82, "notes_on_hse06": ["Here it lies below the valence edge, so charge +3 is at best metastable."]}, {"charges": "+2/+1", "above_valence_edge_in_hse06_ev": 1.97, "below_conduction_edge_in_hse06_ev": 1.75, "above_valence_edge_in_r2scan_ev": 1.06}, {"charges": "+1/0", "above_valence_edge_in_hse06_ev": null, "below_conduction_edge_in_hse06_ev": null, "notes_on_hse06": ["Here there is no value, as a carrier is spread over the cell at charge 0."]}, {"charges": "0/−1", "above_valence_edge_in_hse06_ev": null, "below_conduction_edge_in_hse06_ev": null, "notes_on_hse06": ["Here there is no value, as a carrier is spread over the cell at charge 0."]}, {"charges": "+1/−1", "above_valence_edge_in_hse06_ev": 3.93, "below_conduction_edge_in_hse06_ev": -0.21, "above_valence_edge_in_r2scan_ev": 2.93, "notes_on_hse06": ["Here it lies above the conduction edge, so charge −1 is at best metastable."]}], "vertical_levels": [{"from_charge": "+3", "to_charge": "+2", "above_valence_edge_in_hse06_ev": 1.01, "below_conduction_edge_in_hse06_ev": 2.71}, {"from_charge": "+2", "to_charge": "+1", "above_valence_edge_in_hse06_ev": 3.53, "below_conduction_edge_in_hse06_ev": 0.19}, {"from_charge": "+1", "to_charge": "+2", "above_valence_edge_in_hse06_ev": 0.69, "below_conduction_edge_in_hse06_ev": 3.03}, {"from_charge": "−1", "to_charge": "0", "above_valence_edge_in_hse06_ev": 1.38, "below_conduction_edge_in_hse06_ev": 2.34}], "u_by_charge_in_hse06_ev": {"+2": 2.47}, "states_in_hse06": [{"charge": "+3", "unpaired_electrons": 0, "carriers": "on or beside the defect", "formation_energy_in_r2scan_ev": -1.54, "correction_included_in_hse06_ev": 1.8, "bonds_of_the_added_Cu": "O at 1.80, O at 1.82, O at 1.89, O at 1.93 Å", "other_minima": [{"uncorrected_energy_over_this_in_hse06_ev": -0.42, "unpaired_electrons": 2, "carriers": "some trapped elsewhere in the film"}], "unpaired_electrons_tried_in_either_method": [0, 2], "starts": {"HSE06": 3, "r²SCAN": 21}, "largest_force_ev_per_angstrom": 0.012, "relaxed_positions_of_atoms_that_moved_over_0.15_angstrom": {"Ga1": [8.17, 8.32, 8.3], "Ga3": [2.76, 4.5, 4.24], "Ga5": [1.46, 2.48, 10.26], "Ga7": [7.52, 2.0, 4.94], "Ga8": [5.98, 1.4, 7.68], "Ga9": [10.2, 5.53, 1.27], "Ga10": [8.78, 2.58, 1.67], "Ga11": [0.78, 3.03, 2.54], "Ga12": [4.24, 1.66, 4.99], "Ga15": [0.78, 9.04, 5.02], "Ga17": [3.47, 9.51, 6.19], "Ga19": [5.18, 9.25, 8.88], "Ga20": [9.9, 10.78, 7.5], "Ga22": [10.64, 11.04, 10.65], "Ga24": [3.84, 2.37, 1.77], "Ga25": [1.11, 1.41, 5.23], "Ga26": [3.08, 7.4, 3.32], "Ga28": [2.24, 5.3, 9.28], "Ga29": [6.62, 7.65, 3.32], "Ga30": [4.24, 9.84, 3.61], "Ga31": [4.34, 4.11, 7.16], "Ga32": [6.94, 9.83, 5.93], "Ga33": [2.27, 10.33, 9.02], "Ga35": [8.54, 1.9, 9.36], "Ga36": [8.7, 7.33, 5.73], "Ga37": [10.75, 3.09, 8.02], "Ga40": [8.09, 9.38, 0.68], "Ga41": [9.85, 0.35, 3.3], "Ga42": [7.21, 6.75, 0.49], "O46": [9.92, 7.57, 8.66], "O48": [5.86, 1.86, 4.03], "O49": [10.02, 9.16, 0.83], "O50": [7.54, 8.43, 10.0], "O52": [7.76, 6.75, 7.25], "O53": [7.36, 8.32, 4.86], "O55": [9.36, 1.76, 7.64], "O57": [4.2, 7.64, 6.12], "O59": [7.06, 0.82, 6.31], "O60": [3.66, 5.63, 3.07], "O61": [2.77, 0.61, 5.33], "O62": [0.96, 2.82, 6.27], "O63": [3.37, 2.79, 3.67], "O64": [3.74, 10.14, 7.95], "O65": [4.69, 2.34, 6.7], "O67": [3.2, 4.86, 5.96], "O68": [8.74, 9.45, 6.96], "O69": [1.0, 4.41, 3.7], "O70": [6.03, 10.9, 9.24], "O74": [6.73, 10.47, 1.47], "O75": [6.32, 8.87, 7.41], "O76": [7.71, 7.9, 1.89], "O77": [0.44, 10.17, 8.47], "O78": [5.1, 10.22, 5.23], "O79": [8.84, 10.84, 9.98], "O80": [7.98, 0.42, 3.83], "O81": [1.73, 0.64, 10.22], "O82": [10.44, 2.2, 9.89], "O83": [0.05, 10.68, 5.63], "O84": [4.86, 8.2, 3.06], "O85": [4.84, 2.02, 10.69], "O87": [5.83, 5.18, 6.91], "O88": [10.24, 3.74, 1.67], "O89": [4.47, 9.43, 10.66], "O90": [10.47, 7.63, 5.52], "O91": [0.33, 1.6, 3.53], "O92": [6.56, 5.75, 3.47], "O93": [9.33, 4.45, 8.24], "O94": [3.96, 4.54, 8.88], "O95": [4.55, 0.53, 2.29], "O96": [6.94, 2.71, 8.57], "O97": [0.59, 5.81, 10.1], "O99": [9.66, 0.95, 1.58], "O100": [8.88, 5.86, 10.94], "O101": [8.16, 3.08, 3.35], "O104": [1.51, 3.61, 8.85], "O105": [2.05, 2.68, 1.22], "Cu106": [6.44, 11.4, 3.01]}}, {"charge": "+2", "unpaired_electrons": 1, "carriers": "on or beside the defect", "lowest_of_the_charges_tried_at_fermi_levels": "below 1.97 eV", "formation_energy_in_r2scan_ev": -2.36, "correction_included_in_hse06_ev": 0.82, "bonds_of_the_added_Cu": "O at 1.85, O at 1.86, O at 2.15, O at 2.28 Å", "atoms_with_most_spin": [{"atom": "Cu106", "spin": 0.73}], "unpaired_electrons_tried_in_either_method": [1], "starts": {"HSE06": 2, "r²SCAN": 17}, "largest_force_ev_per_angstrom": 0.022, "relaxed_positions_of_atoms_that_moved_over_0.15_angstrom": {"Ga1": [8.23, 8.28, 8.22], "Ga3": [2.79, 4.49, 4.21], "Ga7": [7.41, 2.0, 5.11], "Ga8": [5.9, 1.41, 7.84], "Ga11": [0.78, 3.06, 2.49], "Ga12": [4.24, 1.66, 5.06], "Ga17": [3.56, 9.5, 6.19], "Ga19": [5.53, 9.14, 8.94], "Ga20": [9.92, 10.8, 7.46], "Ga24": [3.77, 2.38, 1.75], "Ga25": [1.16, 1.45, 5.1], "Ga26": [3.19, 7.42, 3.41], "Ga29": [6.67, 7.7, 3.28], "Ga30": [4.26, 9.91, 3.56], "Ga31": [4.3, 4.12, 7.16], "Ga33": [2.89, 10.18, 9.33], "Ga36": [8.7, 7.22, 5.67], "Ga37": [10.75, 3.27, 7.75], "Ga40": [8.32, 9.9, 1.17], "O46": [9.93, 7.59, 8.71], "O48": [5.79, 2.05, 4.18], "O52": [7.81, 6.68, 7.22], "O53": [7.41, 8.27, 4.84], "O55": [9.6, 1.78, 7.86], "O59": [6.99, 0.84, 6.52], "O61": [2.76, 0.64, 5.44], "O62": [0.81, 2.98, 5.94], "O63": [3.25, 2.76, 3.67], "O64": [4.0, 10.04, 7.92], "O65": [4.62, 2.34, 6.83], "O68": [8.77, 9.49, 6.95], "O69": [1.07, 4.49, 3.56], "O70": [6.04, 10.9, 9.37], "O74": [6.6, 10.53, 1.58], "O75": [6.37, 8.82, 7.26], "O77": [0.39, 10.06, 8.38], "O78": [5.11, 10.28, 5.18], "O80": [7.98, 0.31, 4.31], "O81": [1.86, 0.63, 10.02], "O83": [0.05, 10.72, 5.56], "O85": [4.81, 2.06, 10.63], "O87": [5.8, 5.18, 6.9], "O91": [0.35, 1.55, 3.4], "O95": [4.28, 0.57, 2.18], "O96": [7.03, 2.68, 8.62], "O99": [9.07, 0.61, 1.98], "O101": [8.12, 2.95, 3.44], "O105": [2.0, 2.74, 1.12], "Cu106": [6.38, 11.58, 3.08]}}, {"charge": "+1", "unpaired_electrons": 0, "carriers": "on or beside the defect", "lowest_of_the_charges_tried_at_fermi_levels": "above 1.97 eV", "formation_energy_in_r2scan_ev": -1.3, "correction_included_in_hse06_ev": 0.24, "bonds_of_the_added_Cu": "O at 1.86, O at 1.87, Ga at 2.74, Ga at 2.98, Ga at 2.98 Å", "other_minima": [{"uncorrected_energy_over_this_in_hse06_ev": 0.24, "unpaired_electrons": 0}], "unpaired_electrons_tried_in_either_method": [0, 2], "starts": {"HSE06": 2, "r²SCAN": 14}, "largest_force_ev_per_angstrom": 0.026, "relaxed_positions_of_atoms_that_moved_over_0.15_angstrom": {"Ga1": [8.23, 8.29, 8.24], "Ga2": [4.95, 0.07, 0.29], "Ga3": [2.82, 4.46, 4.18], "Ga7": [7.44, 2.0, 5.11], "Ga8": [5.86, 1.41, 7.9], "Ga11": [0.8, 3.07, 2.47], "Ga12": [4.34, 1.6, 5.11], "Ga16": [7.39, 4.41, 7.72], "Ga17": [3.6, 9.5, 6.13], "Ga19": [5.51, 9.13, 8.93], "Ga20": [9.98, 10.81, 7.42], "Ga24": [3.74, 2.32, 1.72], "Ga25": [1.23, 1.48, 5.09], "Ga29": [6.67, 7.73, 3.3], "Ga30": [4.31, 10.0, 3.46], "Ga31": [4.3, 4.13, 7.14], "Ga33": [2.86, 10.13, 9.29], "Ga36": [8.72, 7.26, 5.68], "Ga37": [10.74, 3.27, 7.74], "O46": [9.93, 7.57, 8.71], "O48": [5.81, 2.18, 4.21], "O52": [7.8, 6.7, 7.2], "O53": [7.45, 8.33, 4.83], "O55": [9.62, 1.76, 7.86], "O58": [7.67, 2.57, 0.35], "O59": [6.86, 0.86, 6.51], "O63": [3.23, 2.72, 3.63], "O64": [3.98, 10.01, 7.9], "O65": [4.59, 2.34, 6.88], "O67": [3.13, 4.84, 5.94], "O68": [8.79, 9.51, 7.0], "O69": [1.09, 4.51, 3.54], "O70": [5.98, 10.88, 9.4], "O73": [7.72, 3.65, 5.96], "O74": [6.48, 10.58, 1.6], "O75": [6.37, 8.84, 7.25], "O78": [5.12, 10.34, 5.12], "O80": [8.27, 0.37, 4.61], "O81": [1.86, 0.6, 9.98], "O83": [0.19, 10.7, 5.59], "O85": [4.81, 2.1, 10.59], "O87": [5.81, 5.17, 6.89], "O93": [9.33, 4.47, 8.26], "O95": [3.81, 0.41, 1.9], "O96": [7.04, 2.65, 8.64], "O101": [8.16, 3.01, 3.49], "O105": [1.99, 2.78, 1.07], "Cu106": [6.31, 11.82, 2.98]}}, {"charge": "0", "unpaired_electrons": 1, "carriers": "some spread over the cell", "bonds_of_the_added_Cu": "O at 1.86, O at 1.88, Ga at 2.75, Ga at 2.97, Ga at 2.97 Å", "atoms_with_most_spin": [{"atom": "Ga38", "spin": 0.02, "from_the_added_atom_angstrom": 4.1, "bonds": "O at 1.80, O at 1.83, O at 1.87, O at 1.91 Å"}], "other_minima": [{"uncorrected_energy_over_this_in_hse06_ev": 0.27, "unpaired_electrons": 1}], "unpaired_electrons_tried_in_either_method": [1], "starts": {"HSE06": 3, "r²SCAN": 21}, "largest_force_ev_per_angstrom": 0.017, "relaxed_positions_of_atoms_that_moved_over_0.15_angstrom": {"Ga1": [8.23, 8.29, 8.24], "Ga2": [4.94, 0.07, 0.29], "Ga3": [2.83, 4.44, 4.18], "Ga7": [7.45, 2.0, 5.12], "Ga8": [5.86, 1.42, 7.9], "Ga11": [0.8, 3.07, 2.47], "Ga12": [4.34, 1.61, 5.11], "Ga16": [7.39, 4.42, 7.72], "Ga17": [3.59, 9.51, 6.13], "Ga19": [5.51, 9.13, 8.93], "Ga20": [9.99, 10.82, 7.41], "Ga24": [3.74, 2.33, 1.71], "Ga25": [1.24, 1.47, 5.08], "Ga29": [6.66, 7.73, 3.31], "Ga30": [4.31, 10.0, 3.45], "Ga31": [4.3, 4.13, 7.14], "Ga33": [2.85, 10.13, 9.29], "Ga36": [8.71, 7.25, 5.68], "Ga37": [10.74, 3.28, 7.72], "O46": [9.92, 7.58, 8.72], "O48": [5.81, 2.19, 4.22], "O52": [7.8, 6.7, 7.21], "O53": [7.46, 8.34, 4.83], "O55": [9.62, 1.77, 7.85], "O58": [7.67, 2.57, 0.35], "O59": [6.85, 0.86, 6.52], "O63": [3.23, 2.71, 3.64], "O64": [3.98, 10.01, 7.9], "O65": [4.58, 2.34, 6.88], "O67": [3.12, 4.85, 5.94], "O68": [8.78, 9.52, 7.01], "O69": [1.09, 4.52, 3.54], "O70": [5.98, 10.88, 9.4], "O73": [7.72, 3.65, 5.97], "O74": [6.48, 10.59, 1.6], "O75": [6.37, 8.84, 7.25], "O78": [5.12, 10.34, 5.12], "O80": [8.27, 0.37, 4.61], "O81": [1.86, 0.6, 9.99], "O83": [0.19, 10.7, 5.58], "O84": [4.92, 8.28, 3.03], "O85": [4.8, 2.1, 10.58], "O87": [5.8, 5.17, 6.88], "O93": [9.33, 4.47, 8.26], "O95": [3.8, 0.41, 1.9], "O96": [7.04, 2.66, 8.64], "O101": [8.17, 3.0, 3.5], "O105": [1.99, 2.79, 1.07], "Cu106": [6.31, 11.83, 2.98]}}, {"charge": "−1", "unpaired_electrons": 0, "carriers": "on or beside the defect", "formation_energy_in_r2scan_ev": 4.57, "correction_included_in_hse06_ev": -0.06, "bonds_of_the_added_Cu": "O at 2.09, O at 2.10, Ga at 2.38, Ga at 2.39 Å", "unpaired_electrons_tried_in_either_method": [0], "starts": {"HSE06": 1, "r²SCAN": 19}, "largest_force_ev_per_angstrom": 0.03, "relaxed_positions_of_atoms_that_moved_over_0.15_angstrom": {"Ga3": [2.77, 4.49, 4.22], "Ga5": [1.51, 2.39, 10.0], "Ga6": [2.4, 6.69, 6.35], "Ga7": [7.37, 2.13, 4.99], "Ga10": [8.62, 2.51, 1.92], "Ga11": [0.95, 3.08, 2.2], "Ga15": [0.83, 8.87, 5.08], "Ga16": [7.17, 4.43, 7.67], "Ga17": [3.49, 9.5, 5.97], "Ga18": [5.56, 6.94, 6.66], "Ga19": [5.66, 8.95, 8.71], "Ga20": [9.93, 11.02, 7.08], "Ga21": [9.51, 5.91, 9.21], "Ga22": [10.82, 10.85, 10.26], "Ga26": [3.32, 7.63, 3.61], "Ga29": [6.9, 7.7, 3.59], "Ga34": [10.91, 5.97, 4.1], "Ga35": [9.0, 2.49, 9.38], "Ga36": [8.71, 6.84, 6.2], "Ga37": [11.0, 3.28, 7.56], "Ga38": [7.7, 4.84, 4.39], "Ga41": [10.02, 0.47, 3.75], "O43": [4.84, 7.28, 8.51], "O44": [9.37, 5.56, 4.93], "O46": [9.87, 7.72, 8.97], "O47": [-0.19, 9.28, 3.47], "O48": [5.57, 2.07, 4.18], "O49": [10.31, 9.43, 1.01], "O52": [8.21, 6.01, 7.74], "O53": [7.02, 6.64, 5.32], "O55": [9.93, 1.79, 7.84], "O56": [1.49, 6.85, 4.64], "O57": [4.01, 7.49, 5.75], "O58": [7.72, 2.61, 0.34], "O61": [2.96, 0.68, 5.61], "O62": [0.89, 3.04, 5.66], "O63": [3.01, 2.75, 3.71], "O65": [4.56, 2.34, 7.18], "O68": [8.45, 10.01, 7.39], "O69": [1.21, 4.57, 3.25], "O72": [2.6, 9.2, 4.32], "O73": [7.51, 3.74, 5.89], "O75": [6.39, 8.56, 7.02], "O77": [0.05, 9.97, 8.31], "O80": [8.74, 0.87, 5.05], "O81": [1.88, 0.63, 9.65], "O90": [9.96, 8.11, 5.95], "O91": [0.66, 1.54, 3.18], "O92": [6.85, 5.81, 2.99], "O93": [9.66, 4.14, 8.62], "O99": [8.92, 0.7, 2.25], "O101": [7.88, 3.18, 3.45], "O104": [1.56, 3.48, 8.54], "Cu106": [8.69, 8.98, 4.52]}}]}